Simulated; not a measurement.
{"formula": "ZnSnSb2", "space_group": "I-42d", "property": "relaxed structure and ground state", "method": {"name": "r²SCAN+rVV10", "program": "dft", "spin_orbit_shift_from": {"band gap": "r²SCAN+rVV10+SOC", "formation energy": "r²SCAN+rVV10+SOC"}, "in_general": "The crystal is relaxed with density functional theory in a plane-wave PAW code, using r²SCAN+rVV10, with spin. That is r²SCAN, a meta-GGA functional, with the nonlocal rVV10 term for dispersion forces. DFT starts from a learned potential's guess (PET-MAD or PET-OMat) where that lies near the starting structure, and from the starting structure too where the guess goes far. A few collinear magnetic orders are tried wherever a moment survives, and the relaxation keeps the starting symmetry unless such an order lowers it. All this is at 0 K, for perfectly ordered crystals, without zero-point energy, spin–orbit coupling or a Hubbard U."}, "values": {"volume_Å3_per_atom": 31.06, "density_g_per_cm3": 5.72, "formation_energy_eV_per_atom": -0.083, "cohesive_energy_eV_per_atom": 2.77, "band_gap_eV": 0.25, "least_direct_gap_eV": 0.25, "formation_energy_with_spin_orbit_eV_per_atom": -0.082, "band_gap_with_spin_orbit_eV": 0.0, "magnetic_order": "none"}, "structure": {"cell": {"a": 6.28, "c": 12.601}, "sites": [["Zn", "4a", 0, 0, 0], ["Sn", "4b", 0, 0, 0.5], ["Sb", "8d", 0.2233, 0.25, 0.125]], "relaxed_in": "r²SCAN+rVV10", "starting_structure": "a calculated one from the Materials Project", "before_relaxation": {"space_group": "I-42d", "cell": {"a": 6.312, "c": 12.686}, "sites": [["Zn", "4a", 0, 0, 0], ["Sn", "4b", 0, 0, 0.5], ["Sb", "8d", 0.2242, 0.25, 0.125]]}}, "notes_on_the_results": {"notes": ["Relaxed ZnSnSb₂: space group I-42d, 8 atoms in the primitive cell, 31.06 Å³ per atom, 5.72 g/cm³", "Neighbours: Zn has 4 Sb at 2.63 Å [tetrahedron]. Sn has 4 Sb at 2.82 Å [tetrahedron]. Sb has 2 Zn at 2.63 Å and 2 Sn at 2.82 Å.", "Formation energy: −0.083 eV per atom, from hcp Zn (space group P6_3/mmc), grey Sn (space group Fd-3m) and rhombohedral Sb (space group R-3m).", "Magnetism: no moments survive from a start with parallel spins.", "Band gap (r²SCAN+rVV10): 0.25 eV, direct, at Γ.", "Band gap in r²SCAN+rVV10, with spin–orbit coupling: none, or at most 0.05 eV. Without it the gap is 0.25 eV.", "In r²SCAN+rVV10 the coupling hardly changes the formation energy, though the value then rounds to −0.082."]}, "run_times": {"this_calculation": ["r²SCAN+rVV10 single point, 6 runs (8 atoms): from 9 s (75 k-points, light settings) to 40 s (36 k-points, spin-polarised) on 4 vCPUs (AMD EPYC), summing to 2.2 min.", "r²SCAN+rVV10 relaxation (8 atoms, 75 k-points, 4 steps): 71 s on 4 vCPUs (AMD EPYC).", "r²SCAN+rVV10 single point with band energies, 4 runs (8 atoms, 5×5×5 k-mesh): from 18 s (bands at 10 k-points) to 40 s (bands at 61 k-points) on 4 vCPUs (AMD EPYC), summing to 2.0 min.", "r²SCAN+rVV10+SOC single point with band energies (8 atoms, 75 k-points, bands at 8 k-points): 24 s on 16 vCPUs (AMD EPYC).", "Together these used 28 vCPU-minutes."]}}